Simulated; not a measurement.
{"what": "Modifying a surface, as before an etch: added O, on bare Nb(110)", "coverage": "6 O atoms in the cell, which is 6.5 per nm², or 1/2 for each (1×1) cell of the unreconstructed face", "series": "The coverage changes, through 1, 3, 4, 6, 9, 12, 18 and 24 in the cell.", "method": "Plane-wave PAW DFT in our DFT code, with a smooth cutoff centred on 570 eV, a shifted 3×4 mesh, a dipole correction, and Gaussian smearing of 0.2 eV, extrapolated to zero. Slabs and gases were relaxed in r²SCAN+rVV10. RPBE and rev-vdW-DF2 are single points on the r²SCAN+rVV10 structures and lattice, and of those only rev-vdW-DF2 has dispersion. The cell keeps the untreated lattice, so a modified layer can be strained. Energies have no zero-point, thermal or spin–orbit terms, and none is a barrier. Each slab's energy had a search for lower electronic states, spin-polarised ones included. Each gas is the lowest of a few shapes, in each functional's own lowest spin, which needn't be the measured ground state.", "starting_surface": "Nb₆₀, over 92.1 Å². The slab was cut from the bulk crystal, with 5 atomic layers. The lowest 2 are held at the bulk's places.", "search": "Basin hopping with short anneals, on the learned potentials PET-MAD-XS and PET-MAD-S (1.6), which have no spin, tried 10,607 structures, with the added atoms on the surface, in its bonds and beneath it. The lowest structures at a lower coverage (repeated at other sites) and with other added elements were also tried here, first on a learned potential. The surface's own atoms could move, but none was added or lost. A structure didn't count if a molecule had come off, if two like added atoms had bonded, if one lay among the held atoms, or if it stood over 6 Å above the starting top. DFT calculated 17 of them and relaxed 10, with PET-MAD-S choosing the optimiser's steps. DFT ranked them without spin, apart from the few that had a search for lower states. The lowest in this cell needn't be the real surface's form, nor one that it can reach.", "known_errors": "This kind's check against measurements passed for structures, and missed for energies and levels. In r²SCAN+rVV10, 25 bond lengths of adatoms on metals, Si and Ge were off by a mean 1.3% (0.03 Å), and the commonest site was right in all 30 layers, though for I on Ni(100) the lowest structure was a rebuilt one, and not the measured overlayer. It overbound H, O, Cl and I on metals by a mean 12% of the bond to the free atom (0.41 eV in 14 cases, against a mark of 8%), and by 28% in the four with a halogen. On those 14, rev-vdW-DF2 erred by 12% and RPBE by 5%. They take the lowest calculated coverage, which can be below the measured one. In r²SCAN+rVV10, eight changes of a work function, ionisation energy or electron affinity were off by a mean 38% (0.51 eV, against a mark of 25%), and 11 of 12 measured signs were right. The largest error was 87% (2.6 eV), for O on diamond, where the search found a rebuilt layer that the real surface needn't have. Against nine measured enthalpies of reactions among main-group gases, the bare electronic energies were off by a mean 2% (0.16 eV) in r²SCAN+rVV10, 8% in RPBE, 5% in rev-vdW-DF2 and 2% in HSE06. Against four of tungsten's fluorides, which also lack spin–orbit coupling, r²SCAN+rVV10 overbound by a mean 7% (0.9 eV). Removal energies haven't been checked against measurements, and aren't etch rates. They can jump by several eV between coverages, with how well the hole heals. Of about 1,600 whose remaining atoms another calculation also reached, a fifth were over 10% lower with the rest in its lowest known form. RPBE's removal energies can be far below the others'. In one test each on Si, TiN and HfO₂, relaxing the slabs in RPBE at its own volume raised them by 1, 5 and 19% (up to 0.65 eV), which closed under a fifth of that difference. A second search, twice as hard and from another seed, ended over 0.05 eV a cell above or below the first in 3 of 78 plain overlayers, and in 33 of 76 rebuilt layers. Those 33 differed by a median 3% of the mean reaction energy (0.04 eV), and four by over 10%. On the same structures and one k-point, VASP differed from our DFT code by a mean 0.7% in both 173 reaction energies (0.01 eV) and 100 removal energies (0.03 eV).", "lowest_structure_in_r²SCAN+rVV10": "The added atoms lie on the surface, and break none of its back bonds.", "reaction_energies_eV (negative is downhill)": [{"reaction": "1/2 O₂(g) → O(surface)", "mean_from_the_starting_surface": {"r²SCAN+rVV10": -5.18, "RPBE": -4.41, "rev-vdW-DF2": -4.92}, "methods_on_its_sign": "they agree", "mean_from_4_to_6_in_the_cell": {"r²SCAN+rVV10": -5.06, "RPBE": -4.21, "rev-vdW-DF2": -4.82}}, {"reaction": "O(g) → O(surface)", "mean_from_the_starting_surface": {"r²SCAN+rVV10": -8.02, "RPBE": -7.3, "rev-vdW-DF2": -8.0}, "methods_on_its_sign": "they agree"}, {"reaction": "H₂O(g) → O(surface) + H₂(g)", "mean_from_the_starting_surface": {"r²SCAN+rVV10": -2.7, "RPBE": -2.05, "rev-vdW-DF2": -2.5}, "methods_on_its_sign": "they agree"}], "taking_off_an_atom": {"about": "The energy to take one atom of the surface into the gas, alone or with ligands from within 5 Å. PET-MAD-S ranked up to 12 unlike atoms that have enough within that reach, mostly with only their own and the nearest others, and DFT relaxed what the easiest of those left behind. That had no further search, so each value is an upper bound on its reaction's energy in this cell. A lone atom was taken from a modified site. Bonds and moves are net changes, since a like atom can drop into the hole. Only these products were tried.", "from_this_surface": [{"leaves_as": "Nb(g)", "its_unpaired_electrons_in_r²SCAN+rVV10": 5, "energy_eV": {"r²SCAN+rVV10": 7.36, "RPBE": 6.84, "rev-vdW-DF2": 7.97}, "methods_on_the_sign": "they agree", "bonds_cut": {"Nb–Nb": 6, "Nb–O": 1}, "net_bonds_gained_by_the_rest": {"Nb–O": 1}, "atoms_tried": 11, "largest_move_of_the_rest_Å": 1.37}, {"leaves_as": "NbO₂(g)", "its_unpaired_electrons_in_r²SCAN+rVV10": 1, "energy_eV": {"r²SCAN+rVV10": 9.33, "RPBE": 7.19, "rev-vdW-DF2": 8.7}, "methods_on_the_sign": "they agree", "bonds_cut": {"Nb–Nb": 6, "Nb–O": 5}, "its_ligands": "It had 1 of its 2 ligands, and took 1 from other atoms.", "atoms_tried": 12, "largest_move_of_the_rest_Å": 1.47, "with_the_rest_in_its_lowest_known_form": {"about": "Another calculation reached a lower structure of the remaining atoms, by taking Nb off the surface with added O (4 in the cell). Getting there from this one may take several hops, which weren't calculated.", "energy_eV": {"r²SCAN+rVV10": 8.78, "RPBE": 6.53, "rev-vdW-DF2": 8.12}}}], "from_the_starting_surface": [{"leaves_as": "Nb(g)", "its_unpaired_electrons_in_r²SCAN+rVV10": 5, "energy_eV": {"r²SCAN+rVV10": 8.08, "RPBE": 7.62, "rev-vdW-DF2": 8.63}, "methods_on_the_sign": "they agree", "bonds_cut": {"Nb–Nb": 6}, "atoms_tried": 2, "largest_move_of_the_rest_Å": 0.13}]}, "the_modified_layer": {"about": "All in r²SCAN+rVV10, as means over each group. For the surface's own atoms, two numbers are the values before and after the modification. Bonds are judged by distance. A back bond joins two of the starting surface's atoms, other than H and terminal groups, and counts as broken once it's 25% longer or another atom has gone into it. ICOHP (more negative for a stronger covalent bond, and not a bond energy) and the bond order ICOBI come from our DFT code's own, still provisional projection, and compare only between bonds of the same elements. Bader's charges are left out where their basins are in doubt. Löwdin's depend on the projection, and show only trends.", "added_atoms": [{"atoms": "5 O, bonded to 3 Nb", "height_over_those_Å": 1.09, "Bader_charge_e": -1.24, "Löwdin_charge_e": -0.65, "O–Nb": {"length_Å": 2.042, "range_Å": [2.0, 2.1], "ICOHP_eV": -4.42, "ICOBI": 0.59}}, {"atoms": "1 O, bonded to 5 Nb", "height_over_those_Å": 0.58, "Bader_charge_e": -1.38, "Löwdin_charge_e": -0.65, "O–Nb": {"length_Å": 2.175, "range_Å": [2.04, 2.4], "ICOHP_eV": -3.03, "ICOBI": 0.36}}], "lowest_and_highest_added_atom_over_the_starting_top_Å": [0.21, 1.3], "mean_distance_to_the_nearest_like_added_atom_Å": {"O": 3.5}, "the_surface's_atoms": [{"atoms": "6 Nb, bonded to 1 O of the added atoms", "rise_Å": -0.04, "Bader_charge_e": [-0.07, 0.3], "change_of_Löwdin_charge_e": 0.24, "back_bonds_an_atom": {"before": 6.3, "kept": 6.3, "new": {"Nb": 0.3}}, "kept_back_bonds": {"to": "Nb", "length_Å": [2.829, 2.842], "ICOHP_eV": [-2.08, -1.89], "ICOBI": [0.575, 0.497]}}, {"atoms": "7 Nb, bonded to 2 O of the added atoms", "rise_Å": 0.22, "Bader_charge_e": [-0.1, 0.7], "change_of_Löwdin_charge_e": 0.45, "back_bonds_an_atom": {"before": 6.0, "kept": 6.0, "new": {"Nb": 0.9}}, "kept_back_bonds": {"to": "Nb", "length_Å": [2.827, 2.914], "ICOHP_eV": [-2.13, -1.62], "ICOBI": [0.602, 0.436]}}], "broken_back_bonds_in_the_cell": 0}, "levels_eV": {"work_function_before_and_after": {"r²SCAN+rVV10": [4.69, 4.16], "RPBE": [4.38, 3.94], "rev-vdW-DF2": [4.72, 4.39]}, "its_change": {"r²SCAN+rVV10": -0.54, "RPBE": -0.45, "rev-vdW-DF2": -0.33}}, "other_structures": {"others_that_r²SCAN+rVV10_relaxed_to_within_0.01_to_0.2_eV_a_cell": 3, "some_with_other_sites_or_bonds (which needn't be the next lowest)": [{"r²SCAN+rVV10_energy_above_this_one_eV_a_cell": 0.29, "added_atoms": "6 O bonded to 3 Nb. Broken bonds of the surface's own: 0."}, {"r²SCAN+rVV10_energy_above_this_one_eV_a_cell": 0.55, "added_atoms": "5 O bonded to 3 Nb; 1 O bonded to 6 Nb, with at least one of those over 0.6 Å above it. Broken bonds of the surface's own: 0."}]}, "structure": {"about": "Relaxed in r²SCAN+rVV10, in Cartesian Å, and without its 36 deepest atoms.", "cell": [[10.925, 0.0, 0.0], [-3.973, 8.427, 0.0], [0.0, 0.0, 29.0]], "added": ["O 4.85 0.65 12.52", "O 1.13 2.10 12.50", "O 3.19 5.01 12.46", "O -1.23 6.21 12.43", "O 6.09 6.45 12.40", "O 8.42 1.46 11.43"], "others": ["Nb 2.16 3.55 11.53", "Nb -0.14 7.67 11.51", "Nb 7.88 6.24 11.51", "Nb 6.56 0.64 11.43", "Nb -0.59 2.21 11.43", "Nb 4.97 5.03 11.35", "Nb 5.36 7.93 11.27", "Nb 2.42 6.41 11.19", "Nb -0.41 4.81 11.18", "Nb 4.44 2.20 11.18", "Nb 1.53 0.57 11.15", "Nb 7.48 3.45 11.08", "Nb 8.45 1.41 9.03", "Nb 6.95 8.41 9.00", "Nb 0.99 5.62 9.00", "Nb 2.98 1.40 8.99", "Nb 3.95 7.07 8.99", "Nb -1.97 4.21 8.98", "Nb 5.40 0.01 8.98", "Nb 0.56 2.79 8.98", "Nb 6.44 5.64 8.97", "Nb 5.94 2.85 8.97", "Nb 3.49 4.27 8.96", "Nb -1.51 6.98 8.96"]}, "run_times": ["r²SCAN+rVV10 relaxation of the starting surface in our DFT code, with other functionals' single points (60 atoms): 4,044 s on 16 vCPUs (Intel Xeon).", "r²SCAN+rVV10 relaxations of a gas in our DFT code, with other functionals' single points, 6 runs (1 to 3 atoms): 29 to 966 s each on 8 vCPUs (AMD EPYC, Intel Xeon).", "relaxations with the treatment undone, on the learned potential PET-MAD-S (1.6): 14 s on 32 vCPUs (AMD EPYC).", "r²SCAN+rVV10 relaxations of the surfaces that products leave behind, in our DFT code, with other functionals' single points, 2 runs (59 to 63 atoms): 915 to 2,054 s each on 32 vCPUs (AMD EPYC).", "basin hopping on the learned potentials PET-MAD-XS and PET-MAD-S (1.6), 2 runs (66 atoms): 622 to 1,098 s each on 16 vCPUs (AMD EPYC).", "r²SCAN+rVV10 relaxations of a coverage's candidates in our DFT code, with other functionals' single points, 2 runs (66 atoms): 1,627 to 3,638 s each on 32 vCPUs (AMD EPYC, AMD EPYC 9755).", "relaxations with a learned potential, and not DFT, 3 runs (66 atoms): 1 to 2 s each on one shared H100."]}